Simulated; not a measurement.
{"series": "on α-cristobalite SiO₂(101) with 4.9 single silanols per nm²: first SiCl₄ binds at O–H and loses Cl as HCl; then H₂O replaces the grafted group's Cl with OH, releasing HCl (three times); and in this step ZrL₄ binds at the grafted group's O–H and loses L as HL", "what_changes": "the ligand L", "about": "These values are gathered from the members' own records, and the series may have further members that aren't given here. A pair of members is compared in the methods that have both. The methods disagree on it if two put it in opposite orders, each by more than any stated margin, and it's otherwise too close to tell if one is within that margin. Signs are counted likewise. A percentage is null where the mean size is within the margin. Agreement between methods doesn't show that they're right.", "quantities": [{"quantity": "the adsorption energy, in eV", "methods_and_checks": ["Plane-wave PAW DFT on slabs in VASP 6.6.1, with no zero-point terms. A learned potential proposed the structures, r²SCAN+rVV10 converged them, and any other method is a single point on those. This sort of step missed our check against measurements. Against 4 measured apparent activation energies, of silanes with silica's OH and of water with Al–CH₃, with zero-point terms added, r²SCAN+rVV10 was off by 0.27 eV on average (31% of their mean size), and too low in 2. On the same structures the error was 0.26 eV (30%) in HSE06-D3(BJ), 0.28 eV (33%) in rev-vdW-DF2, 0.48 eV (56%) in RPBE. Of 5 differences over 0.3 eV between those cases, r²SCAN+rVV10 had the right sign in 3, and was off by 0.45 eV (55%) on average. One reference was measured in supercritical CO₂, and one is our slope through two measured rates. No barrier of a metal precursor, or on a nitride, was checked. As a rough test of energies, one molecule's ligand exchanges in r²SCAN+rVV10 released this share of a whole cycle's measured heat, which includes the film's condensation: 72% for Al₂O₃. These checks, and any counts of repeated searches, are from calculations in our DFT code, another code. On our DFT code's structures for 81 cases, VASP's barriers and energies differed from that code's by a mean 0.016 eV in r²SCAN+rVV10 (1.4% of their mean size), by 0.009 eV or less in HSE06-D3(BJ) and RPBE (under 1%), and by 0.031 eV in rev-vdW-DF2 (3%). In the 38 quickest of 64 cases that were repeated whole, r²SCAN+rVV10's values differed by a median 0.013 eV (1%). But three of those searches ended with another path or site, and had values up to fourfold, or 1.5 eV, apart. RPBE has no dispersion term, so can put a state that dispersion binds, as it does a large adsorbed molecule, far too high. The methods' agreement is therefore also counted without it. A value “on a cluster” is a hybrid's on the slab, corrected to the named method on a cluster that is cut from it, and so isn't independent of that hybrid's."], "members": [{"member": "Cl", "r²SCAN+rVV10": -1.46, "HSE06-D3(BJ)": -1.5, "rev-vdW-DF2": -1.22, "RPBE": 0.01, "ωB97M-V on a cluster": -1.66}, {"member": "NMe₂", "r²SCAN+rVV10": -1.63, "HSE06-D3(BJ)": -1.52, "rev-vdW-DF2": -1.5, "RPBE": 0.12, "ωB97M-V on a cluster": -1.54}], "agreement": {"margin": 0.03, "all methods but RPBE and ωB97M-V on a cluster": {"on_each_member's_sign": {"agree": 2, "disagree": 0}, "on_each_pair's_order": {"agree": 0, "disagree": 0, "too_close_to_tell": 1}}, "all methods": {"on_each_member's_sign": {"agree": 0, "disagree": 1, "too_close_to_tell": 1}, "on_each_pair's_order": {"agree": 0, "disagree": 1}}, "HSE06-D3(BJ) against r²SCAN+rVV10": {"on_each_member's_sign": {"agree": 2, "disagree": 0}, "on_each_pair's_order": {"agree": 0, "disagree": 0, "too_close_to_tell": 1}, "mean_difference": 0.035, "mean_absolute_difference_as_percent_of_the_mean_size": 4.9, "mean_absolute_difference_in_changes_between_members_as_percent_of_their_mean_size": 88.2}, "rev-vdW-DF2 against r²SCAN+rVV10": {"on_each_member's_sign": {"agree": 2, "disagree": 0}, "on_each_pair's_order": {"agree": 1, "disagree": 0}, "mean_difference": 0.185, "mean_absolute_difference_as_percent_of_the_mean_size": 12.0, "mean_absolute_difference_in_changes_between_members_as_percent_of_their_mean_size": 64.7}, "RPBE against r²SCAN+rVV10": {"on_each_member's_sign": {"agree": 0, "disagree": 1, "too_close_to_tell": 1}, "on_each_pair's_order": {"agree": 0, "disagree": 1}, "mean_difference": 1.61, "mean_absolute_difference_as_percent_of_the_mean_size": 104.2, "mean_absolute_difference_in_changes_between_members_as_percent_of_their_mean_size": 164.7}, "ωB97M-V on a cluster against r²SCAN+rVV10": {"on_each_member's_sign": {"agree": 2, "disagree": 0}, "on_each_pair's_order": {"agree": 0, "disagree": 1}, "mean_difference": -0.055, "mean_absolute_difference_as_percent_of_the_mean_size": 9.4, "mean_absolute_difference_in_changes_between_members_as_percent_of_their_mean_size": 170.6}}}, {"quantity": "the reaction energy, in eV", "methods_and_checks": ["Plane-wave PAW DFT on slabs in VASP 6.6.1, with no zero-point terms. A learned potential proposed the structures, r²SCAN+rVV10 converged them, and any other method is a single point on those. This sort of step missed our check against measurements. Against 4 measured apparent activation energies, of silanes with silica's OH and of water with Al–CH₃, with zero-point terms added, r²SCAN+rVV10 was off by 0.27 eV on average (31% of their mean size), and too low in 2. On the same structures the error was 0.26 eV (30%) in HSE06-D3(BJ), 0.28 eV (33%) in rev-vdW-DF2, 0.48 eV (56%) in RPBE. Of 5 differences over 0.3 eV between those cases, r²SCAN+rVV10 had the right sign in 3, and was off by 0.45 eV (55%) on average. One reference was measured in supercritical CO₂, and one is our slope through two measured rates. No barrier of a metal precursor, or on a nitride, was checked. As a rough test of energies, one molecule's ligand exchanges in r²SCAN+rVV10 released this share of a whole cycle's measured heat, which includes the film's condensation: 72% for Al₂O₃. These checks, and any counts of repeated searches, are from calculations in our DFT code, another code. On our DFT code's structures for 81 cases, VASP's barriers and energies differed from that code's by a mean 0.016 eV in r²SCAN+rVV10 (1.4% of their mean size), by 0.009 eV or less in HSE06-D3(BJ) and RPBE (under 1%), and by 0.031 eV in rev-vdW-DF2 (3%). In the 38 quickest of 64 cases that were repeated whole, r²SCAN+rVV10's values differed by a median 0.013 eV (1%). But three of those searches ended with another path or site, and had values up to fourfold, or 1.5 eV, apart. RPBE has no dispersion term, so can put a state that dispersion binds, as it does a large adsorbed molecule, far too high. The methods' agreement is therefore also counted without it. A value “on a cluster” is a hybrid's on the slab, corrected to the named method on a cluster that is cut from it, and so isn't independent of that hybrid's."], "members": [{"member": "Cl", "r²SCAN+rVV10": -0.55, "HSE06-D3(BJ)": -0.65, "rev-vdW-DF2": -0.47, "RPBE": 0.12, "ωB97M-V on a cluster": -0.78}, {"member": "NMe₂", "r²SCAN+rVV10": -1.64, "HSE06-D3(BJ)": -1.71, "rev-vdW-DF2": -1.54, "RPBE": -0.88}], "agreement": {"margin": 0.03, "all methods but RPBE and ωB97M-V on a cluster": {"on_each_member's_sign": {"agree": 2, "disagree": 0}, "on_each_pair's_order": {"agree": 1, "disagree": 0}}, "all methods": {"on_each_member's_sign": {"agree": 1, "disagree": 1}, "on_each_pair's_order": {"agree": 1, "disagree": 0}}, "HSE06-D3(BJ) against r²SCAN+rVV10": {"on_each_member's_sign": {"agree": 2, "disagree": 0}, "on_each_pair's_order": {"agree": 1, "disagree": 0}, "mean_difference": -0.085, "mean_absolute_difference_as_percent_of_the_mean_size": 7.8, "mean_absolute_difference_in_changes_between_members_as_percent_of_their_mean_size": 2.8}, "rev-vdW-DF2 against r²SCAN+rVV10": {"on_each_member's_sign": {"agree": 2, "disagree": 0}, "on_each_pair's_order": {"agree": 1, "disagree": 0}, "mean_difference": 0.09, "mean_absolute_difference_as_percent_of_the_mean_size": 8.2, "mean_absolute_difference_in_changes_between_members_as_percent_of_their_mean_size": 1.8}, "RPBE against r²SCAN+rVV10": {"on_each_member's_sign": {"agree": 1, "disagree": 1}, "on_each_pair's_order": {"agree": 1, "disagree": 0}, "mean_difference": 0.715, "mean_absolute_difference_as_percent_of_the_mean_size": 65.3, "mean_absolute_difference_in_changes_between_members_as_percent_of_their_mean_size": 8.3}}}]}